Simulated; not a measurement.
{"material": "amorphous Ta₀.₆Nb₀.₄O₁.₅₂N₀.₆₅ on GaN", "family": "amorphous insulators on GaN and silicon carbide", "design": {"channel": "GaN", "host": "Ta", "guest": "Nb", "share": 0.4, "nitrogen": 0.3}, "what": "one cell of amorphous Ta₀.₆Nb₀.₄O₁.₅₂N₀.₆₅", "formula": "Nb12Ta18N20O45", "method": "Quenched from the melt with the learned potential PET-MAD, which also gave the vibrations, and relaxed with its cell in r²SCAN (our DFT code). The gap with vibrations is from one snapshot, so its difference from the gap at rest is noisy. A gap is at Γ. It passes over one filled level for every 20 anions, and up to as many empty ones that are spread over fewer than ten atoms. The optical permittivity is from r²SCAN in VASP.", "check_against_measurements": {"summary": "Barriers for holes were compared with 18 photoemission values from three groups, mostly of simple oxides on GaN. A change of insulator within one group's values was 0.63 eV off, against 1.03 eV for predicting no change, but among the metal oxides alone it was hardly better than predicting no change. Barriers for electrons failed the same check (1.6 eV off, no better than no change), and oxynitrides, the interface's own dipole and the other properties are unchecked.", "properties": {"barrier for holes": {"bar": "missed, with an error in a change of 0.63 eV, where 0.5 was allowed and predicting no change gives 1.03", "least_change_taken_as_resolved": "0.65 eV"}}, "failed": {"barrier for electrons": "an error in a change of 1.63 eV, against a bar of 0.50 and 1.60 for predicting no change"}}, "known_limit": "Against 12 measured cases on GaN and SiC, ten of this method's conduction edges were within about 0.8 eV, as often high as low. MgO's was about 3 eV too low, and that of an oxide of Al and Ti 1.5 eV too high. So a change in the barrier for electrons between insulators was no better than predicting none.", "caveats": ["By our own rule, a cell is partly crystallised if its cations' strongest Bragg peak is over half a perfect crystal's. Glassy ones have 0.15 to 0.4 of it, and some lie between.", "The hybrid's gaps of these glasses can miss those of real films by about 2 eV either way. Silica's is 9.9 eV against a measured 8.9 (Afanas'ev and Stesmans, 2000), and MgO's barriers on GaN are 2.3 eV for holes and 0.1 for electrons, against a measured 1.2 and 2.8 (Supardan and colleagues, 2019)."], "quench_ps": 13.8, "partly_crystallised": false, "density_g_cm3": 6.906, "optical_permittivity_zz": 6.14, "gap_ev": {"r2scan": 2.529, "hse06": 3.315, "dielectric_dependent_pbe0": 3.403, "dielectric_dependent_pbe0_with_vibrations": 3.204}, "cations": {"Nb": {"anions_around": 5.417, "median_bond_angstrom": 1.985}, "Ta": {"anions_around": 5.944, "median_bond_angstrom": 2.021}}, "largest_force_left_ev_angstrom": 0.048, "structure_from_learned_potential": {"lattice_angstrom": [[10.891, 0.0, 0.0], [0.0, 10.891, 0.0], [0.0, 0.0, 10.891]], "sites_fractional": [["Ta", 0.4299, 0.5587, 0.1624], ["Nb", 0.9318, 0.4556, 0.9843], ["O", 0.1185, 0.9843, 0.2504], ["Nb", 0.2573, 0.8859, 0.1467], ["O", 0.8576, 0.972, 0.5165], ["N", 0.6871, 0.164, 0.6308], ["O", 0.464, 0.0546, 0.7089], ["Ta", 0.4873, 0.7892, 0.9993], ["O", 0.8719, 0.1782, 0.4281], ["O", 0.5987, 0.5328, 0.2047], ["N", 0.1066, 0.3452, 0.6298], ["O", 0.2681, 0.6126, 0.8485], ["Nb", 0.4378, 0.5745, 0.5422], ["O", 0.0803, 0.0224, 0.4731], ["O", 0.6603, 0.899, 0.6477], ["N", 0.9105, 0.2774, 0.9183], ["O", 0.7548, 0.6996, 0.4074], ["N", 0.8409, 0.4425, 0.3997], ["O", 0.7844, 0.9773, 0.2916], ["O", 0.9485, 0.8314, 0.357], ["Nb", 0.761, 0.2851, 0.4893], ["O", 0.4041, 0.6155, 0.361], ["Ta", 0.9902, 0.4407, 0.2828], ["O", 0.7484, 0.4489, 0.9986], ["Ta", 0.9721, 0.7183, 0.0778], ["O", 0.9469, 0.0444, 0.9874], ["Ta", 0.946, 0.0171, 0.3549], ["O", 0.4962, 0.187, 0.1895], ["N", 0.3908, 0.7363, 0.162], ["O", 0.5215, 0.9571, 0.0582], ["Nb", 0.4431, 0.2707, 0.3322], ["Ta", 0.5645, 0.1825, 0.7642], ["Ta", 0.4249, 0.8012, 0.3693], ["Ta", 0.9276, 0.7126, 0.7842], ["N", 0.0518, 0.815, 0.9145], ["N", 0.1302, 0.7555, 0.1761], ["O", 0.2673, 0.5586, 0.5911], ["Ta", 0.9559, 0.3096, 0.7346], ["O", 0.3629, 0.4605, 0.0339], ["O", 0.4017, 0.9456, 0.507], ["O", 0.0854, 0.6699, 0.7174], ["Ta", 0.4897, 0.8805, 0.6626], ["Ta", 0.0187, 0.9897, 0.8428], ["Ta", 0.1707, 0.4917, 0.726], ["N", 0.5247, 0.609, 0.9833], ["O", 0.2883, 0.3867, 0.8103], ["N", 0.2591, 0.0683, 0.0874], ["Nb", 0.4376, 0.4792, 0.8648], ["O", 0.5483, 0.3562, 0.8072], ["N", 0.0983, 0.3149, 0.342], ["O", 0.5132, 0.8172, 0.8276], ["O", 0.5852, 0.8287, 0.3178], ["O", 0.8715, 0.8856, 0.7715], ["Ta", 0.7884, 0.0165, 0.656], ["Ta", 0.2162, 0.7775, 0.8313], ["O", 0.7153, 0.1689, 0.0951], ["N", 0.8324, 0.6449, 0.1872], ["N", 0.0145, 0.4638, 0.82], ["O", 0.1633, 0.2795, 0.0833], ["N", 0.3063, 0.8437, 0.9675], ["O", 0.3642, 0.3528, 0.4965], ["Nb", 0.7674, 0.5661, 0.5047], ["O", 0.3629, 0.9385, 0.2709], ["Ta", 0.1615, 0.1623, 0.2228], ["Ta", 0.22, 0.9534, 0.5583], ["O", 0.8368, 0.645, 0.6527], ["O", 0.9315, 0.1142, 0.7323], ["N", 0.4855, 0.7373, 0.5426], ["O", 0.6035, 0.2696, 0.4101], ["O", 0.8837, 0.8575, 0.1229], ["N", 0.827, 0.3667, 0.6383], ["N", 0.4342, 0.1886, 0.9283], ["O", 0.1546, 0.1068, 0.8533], ["N", 0.0311, 0.5302, 0.1103], ["Ta", 0.7009, 0.5943, 0.0759], ["Nb", 0.2126, 0.2728, 0.4958], ["Nb", 0.7551, 0.8086, 0.2529], ["O", 0.654, 0.7752, 0.0951], ["N", 0.2924, 0.1764, 0.344], ["O", 0.9009, 0.3463, 0.1533], ["O", 0.3115, 0.8413, 0.6951], ["O", 0.1138, 0.9197, 0.7014], ["N", 0.8683, 0.6419, 0.9357], ["N", 0.2248, 0.809, 0.4409], ["Nb", 0.0965, 0.7422, 0.3491], ["Nb", 0.879, 0.1908, 0.0656], ["O", 0.6088, 0.5023, 0.5225], ["Nb", 0.2595, 0.1865, 0.966], ["O", 0.4691, 0.5655, 0.7218], ["Ta", 0.5525, 0.1197, 0.0406], ["O", 0.0658, 0.5751, 0.3755], ["O", 0.2501, 0.1291, 0.5867], ["O", 0.6594, 0.1029, 0.8784], ["O", 0.3905, 0.4096, 0.2582], ["O", 0.9731, 0.1376, 0.2182]]}, "structure_after_r2scan": {"lattice_angstrom": [[11.064, 0.195, -0.018], [0.195, 10.953, 0.074], [-0.018, 0.074, 10.663]], "sites_fractional": [["Ta", 0.4318, 0.5591, 0.1747], ["Nb", 0.9351, 0.4571, 0.9775], ["O", 0.1136, 0.9838, 0.243], ["Nb", 0.2522, 0.8828, 0.1485], ["O", 0.8551, 0.9736, 0.5166], ["N", 0.6894, 0.1788, 0.6321], ["O", 0.4649, 0.068, 0.6929], ["Ta", 0.4883, 0.7901, 0.0054], ["O", 0.8616, 0.1777, 0.4222], ["O", 0.5983, 0.5168, 0.2168], ["N", 0.1092, 0.3501, 0.6204], ["O", 0.2726, 0.6094, 0.8495], ["Nb", 0.4501, 0.5814, 0.5527], ["O", 0.0738, 0.0143, 0.4704], ["O", 0.6584, 0.9146, 0.6478], ["N", 0.9006, 0.2819, 0.9107], ["O", 0.761, 0.6954, 0.4119], ["N", 0.8335, 0.4409, 0.394], ["O", 0.7848, 0.9739, 0.2859], ["O", 0.9501, 0.8287, 0.3567], ["Nb", 0.7537, 0.2874, 0.483], ["O", 0.416, 0.6164, 0.3681], ["Ta", 0.9828, 0.4431, 0.2808], ["O", 0.7559, 0.4735, 0.9801], ["Ta", 0.9793, 0.7123, 0.0744], ["O", 0.9396, 0.0493, 0.9865], ["Ta", 0.9429, 0.0157, 0.3516], ["O", 0.4881, 0.1838, 0.1886], ["N", 0.3947, 0.7398, 0.1734], ["O", 0.5268, 0.952, 0.0648], ["Nb", 0.4365, 0.266, 0.337], ["Ta", 0.5601, 0.1886, 0.7637], ["Ta", 0.4304, 0.8045, 0.3677], ["Ta", 0.9403, 0.7272, 0.7726], ["N", 0.0612, 0.8244, 0.9182], ["N", 0.1334, 0.7481, 0.1781], ["O", 0.2826, 0.5493, 0.5916], ["Ta", 0.9585, 0.3108, 0.7263], ["O", 0.3575, 0.4679, 0.0463], ["O", 0.3952, 0.9451, 0.5032], ["O", 0.0949, 0.6642, 0.7179], ["Ta", 0.4916, 0.8915, 0.664], ["Ta", 0.0192, 0.9961, 0.8443], ["Ta", 0.1782, 0.4845, 0.7238], ["N", 0.5224, 0.6085, 0.997], ["O", 0.2924, 0.3834, 0.8166], ["N", 0.2502, 0.0611, 0.0768], ["Nb", 0.4331, 0.4862, 0.8781], ["O", 0.5404, 0.3573, 0.8213], ["N", 0.0893, 0.311, 0.3359], ["O", 0.517, 0.8259, 0.8316], ["O", 0.5874, 0.8311, 0.3216], ["O", 0.8733, 0.9003, 0.7768], ["Ta", 0.7871, 0.0244, 0.6574], ["Ta", 0.2179, 0.7765, 0.8313], ["O", 0.7057, 0.1828, 0.0876], ["N", 0.836, 0.6363, 0.1877], ["N", 0.0297, 0.4497, 0.8218], ["O", 0.1637, 0.2796, 0.0741], ["N", 0.3104, 0.8375, 0.9693], ["O", 0.3639, 0.3231, 0.5057], ["Nb", 0.7736, 0.5572, 0.5152], ["O", 0.3571, 0.9403, 0.2699], ["Ta", 0.1538, 0.1627, 0.216], ["Ta", 0.2175, 0.9441, 0.5565], ["O", 0.8497, 0.6537, 0.6488], ["O", 0.9329, 0.1209, 0.723], ["N", 0.4903, 0.7435, 0.5509], ["O", 0.6009, 0.2718, 0.4032], ["O", 0.8788, 0.8442, 0.1195], ["N", 0.8335, 0.3833, 0.6312], ["N", 0.4312, 0.1772, 0.9243], ["O", 0.1466, 0.1142, 0.8409], ["N", 0.0315, 0.529, 0.11], ["Ta", 0.6961, 0.5877, 0.0931], ["Nb", 0.2085, 0.263, 0.4926], ["Nb", 0.7601, 0.8039, 0.26], ["O", 0.6553, 0.7651, 0.1028], ["N", 0.2855, 0.1748, 0.3337], ["O", 0.8964, 0.3518, 0.1467], ["O", 0.3153, 0.8543, 0.7028], ["O", 0.1095, 0.906, 0.7006], ["N", 0.9006, 0.6437, 0.9201], ["N", 0.2248, 0.8007, 0.4425], ["Nb", 0.0963, 0.7349, 0.3527], ["Nb", 0.8685, 0.1983, 0.0611], ["O", 0.615, 0.5007, 0.5314], ["Nb", 0.2567, 0.1826, 0.9568], ["O", 0.475, 0.5728, 0.7341], ["Ta", 0.5505, 0.1151, 0.042], ["O", 0.0559, 0.5714, 0.3803], ["O", 0.2343, 0.1185, 0.5853], ["O", 0.6542, 0.0964, 0.8739], ["O", 0.3863, 0.4107, 0.2706], ["O", 0.9669, 0.1396, 0.2149]]}, "run_times": ["r²SCAN and HSE06 on the channel's crystal in our DFT code (4 atoms): 11 s on 16 vCPUs (Intel Xeon).", "melt, quench and vibrations of the glass with PET-MAD, 6 runs (95 atoms): 1,783 to 2,959 s each on 4 vCPUs (AMD EPYC).", "r²SCAN relaxation of the glass in our DFT code, 6 runs (95 atoms): 259 to 1,347 s each on 16 vCPUs (Intel Xeon).", "levels of the glass in our DFT code, once with HSE06 and twice with dielectric-dependent PBE0, 6 runs (95 atoms): 275 to 413 s each on 16 vCPUs (Intel Xeon).", "melt and quench of the insulator on the channel with PET-MAD, 10 runs (287 atoms): 957 to 2,280 s each on 16 vCPUs (AMD EPYC, Intel Xeon).", "r²SCAN relaxation of the stack in our DFT code, 10 runs (377 atoms): 342 to 1,362 s each on 16 vCPUs (Intel Xeon)."]}